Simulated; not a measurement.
{"formula": "In3GaO6", "space_group": "R-3", "property": "point defect", "of": {"defect": "Si on Ga's site", "site": ["Ga", "3a", 0, 0, 0]}, "method": {"name": "r²SCAN supercell at one k-point, searched from several starting structures in PBEsol, corrected for its size, and set against HSE06's band edges", "program": "VASP 6.6.1, with our DFT code for the band edges and the permittivity, and pydefect 0.10.1 for the correction", "known_error": "Twenty donors' levels were 0.15 eV from measured ones on average, but the seven deeper than 0.1 eV were 0.4 off and the worst 1.4; formation energies were 0.5 eV off for Schottky and Frenkel pairs, nearly all in halides, and a like calculation of neutral oxygen vacancies was 0.8 eV off."}, "notes": ["The remaining notes are on the crystal's structure and ground state.", "The gap of an oxide of Zn, Cd, In or tetravalent Sn in r²SCAN is often half the real one."], "caution": "Some of these results are doubtful; see the notes after them.", "values": {"host_band_gap_eV": 3.0, "stable_charges": [1, 0], "transition_levels": [{"charges": "+1/0", "above_valence_band_eV": 2.97, "below_conduction_band_eV": 0.02, "kind": "shallow donor"}], "formation_energy_with_fermi_level_at_valence_band_top_eV": {"+1": -2.49, "0": 0.48}, "formation_energy_with_fermi_level_in_mid_gap_eV": -0.99, "growth_for_these_energies": {"favours_the_defect": "most", "chemical_potentials_from_elements_at_0_K_eV": {"Si": -3.05, "Ga": -0.63}, "in_equilibrium_with": ["the phases into which the crystal would decompose, in its place", "solid In₂O₃ from the Materials Project", "solid InO from Alexandria", "solid In₂Si₂O₇ from the Materials Project"]}}, "structure": {"cell": {"a": 8.94, "c": 10.578}, "sites": [["In", "18f", 0.0426, 0.2667, 0.2067], ["Ga", "3a", 0, 0, 0], ["Ga", "3b", 0, 0, 0.5], ["O", "18f", 0.0241, 0.2036, 0.4026], ["O", "18f", 0.0268, 0.185, 0.883]], "relaxed_in": "r²SCAN", "starting_structure": "a calculated one from the Alexandria database"}, "ground_state": {"method": "r²SCAN", "program": "our DFT code", "energy_above_hull_meV_per_atom": 20, "magnetic_order": "none"}, "notes_on_the_results": {"notes": ["Charges from +1 to −1 were calculated, in a supercell of 80 atoms whose images lie 10.6 Å apart. There, at one mean-value k-point, away from Γ, VASP relaxed eight defect structures with PBEsol, and then, with r²SCAN, the best at each charge that the defect held. A relaxation stops, often at its first step in the second functional, once it is predicted to gain under 4 meV more in the first or 8 meV in the second, and that gain is counted. One that runs out of steps may have up to 50 meV left. The size correction (after Kumagai and Oba) uses a static permittivity of 10.4 to 11.8 by axis. Of two sites it is on the one that is lowest at a charge of +1, by 0.32 eV in PBEsol. Its other charges were started only there, and on another site its levels may differ.", "Aligned by the mean electrostatic potential, HSE06's valence-band top lies 0.74 eV below r²SCAN's, and its conduction-band bottom 0.22 eV above r²SCAN's, whose gap is 2.03 eV with the supercell's settings. Unless it is said below, a deep level stays put while those edges move, so its depth changes by that edge's shift.", "The level (+1/0) is shallow: no deeper state of its electron was found by a search that began in PBEsol, and a hydrogen-like model with a calculated band mass of 0.22 free-electron masses binds it by roughly 0.023 eV.", "At a charge of +1, it has 6 O at 1.82 Å, where Ga had 6 O at 1.98 Å.", "These energies put the crystal 20 meV per atom above its competing phases of other formulas, which is within the functional's error, so it is taken as level with them, which narrows the chemical potentials' range or fixes them.", "At a charge of −1 the extra electrons spread widely from each of the search's usual starting structures that settled in PBEsol, whose conduction band lies too low. So three distorted starting structures were relaxed again at a k-point where that band lies 1.37 eV higher. None gave a settled structure with those electrons localised in the gap. A DX centre isn't ruled out.", "O₂ is taken as no richer than at 1000 K and 1 bar, and all else is at 0 K. With the Fermi level less than 2.49 eV above the valence-band top its energy is below zero, so it would form until it had pushed the Fermi level back.", "Only the nearest neighbours are listed, so longer bonds may be left out. HSE06 often makes so wide a gap too narrow, by a few tenths of an eV or, in the widest, by over 2 eV, so levels may lie further from one edge or both than is given, and one just inside the true gap may be missed. The edges' error also passes into the formation energies of charged states, and of those with a shallow or localised carrier."]}, "run_times": {"this_property": ["Our DFT code, r²SCAN single point (20 atoms, 54 k-points): 14 s on 4 vCPUs (Intel Xeon).", "Our DFT code, HSE06 single point with band energies (20 atoms, 54 k-points, bands at 2 k-points): 84 s on 16 vCPUs (AMD EPYC).", "Our DFT code, r²SCAN single point with band energies (20 atoms, 81 k-points, bands at 4 k-points): 14 s on 4 vCPUs (AMD EPYC).", "Our DFT code, r²SCAN DFPT Γ-point phonons, permittivity and Born charges with their ground state (20 atoms, 54 k-points, further k-points of its own for the field's response): 79 s on 16 vCPUs (AMD EPYC).", "pydefect, finite-size charge corrections, 7 runs: 2 to 3 s each on 4 vCPUs (AMD EPYC), summing to 17 s.", "Its runs, timed or not, include those on the perfect crystal, and any on an element, but not those behind its hull of competing phases."]}}